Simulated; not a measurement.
{"formula": "Ba2RuNbO6", "space_group": "Fm-3m", "property": "optical response and colour of a metal", "method": {"name": "r²SCAN", "program": "dft", "known_error": "In our tests on 21 metals, its reflectance near 633 nm missed the measured one by 4 percentage points in the median, but by 19 to 28 in copper, TiN and AuAl₂, and in an earlier test by 38 in VN."}, "notes": ["The spectrum is that of independent particles, without local fields or spin–orbit coupling. The free electrons' damping isn't calculated, but taken as 0.1 eV. The transitions between bands are smeared by 0.1 eV, and their lifetimes, which would smooth peaks and dips, are left out.", "A reflectance is a flat surface's at normal incidence, and the colour is that of its mirror reflection in daylight. They and ε are means over polarisations. The film is free-standing and has that mean ε, and the sunlight is AM1.5G. The sphere is far smaller than the wavelength, and a value for a range is a mean over photon energy. The dip is the lowest clear local minimum from 390 to 750 nm, and its place is only rough.", "These are the figures of the magnetic order that is given, and can change much with that order. The plasma energy and colour can be far off if the moments are false.", "The lowest plasmon is taken as the first energy at which ε₁ rises through zero with an ε₂ under 2, or under 5 if that zero is sharp. The strongest peak of energy loss can lie far higher.", "The remaining notes are on the crystal's structure and ground state.", "Without a U, r²SCAN can turn an insulating oxide or halide with moments into a metal.", "r²SCAN can give a metal moments that are too large, or that the real one lacks, and can choose the wrong order."], "caution": "The crystal's structure or ground state is in some doubt; see the notes after the results.", "structure": {"cell": {"a": 8.103}, "sites": [["Ba", "8c", 0.25, 0.25, 0.25], ["Ru", "4a", 0, 0, 0], ["Nb", "4b", 0.5, 0.5, 0.5], ["O", "24e", 0.2532, 0, 0]], "relaxed_in": "r²SCAN", "starting_structure": "a calculated one from the Alexandria database"}, "values": {"unscreened_plasma_energy_of_free_electrons_eV": 2.17, "lowest_plasmon_eV": 0.85, "interband_onset_eV": null, "width_of_clear_window_above_plasmon_eV": 1.07, "reflectance_percent": {"450 nm": 24, "550 nm": 27, "633 nm": 31, "650 nm": 28}, "permittivity_at_633_nm": {"ε1": 12, "ε2": 2.2}, "dip_in_reflectance": {"wavelength_nm": 480, "reflectance_percent": 19}, "interband_ε2": {"0.5 eV": 0.47, "0.75 eV": 0.11, "1 eV": 0.04, "1.25 eV": 0.01, "1.5 eV": 0.0, "2 eV": 4.1, "3 eV": 10, "5 eV": 5.5}, "colour_CIELAB": {"L*": 59, "a*": 10, "b*": 4, "C*": 10}, "sunlight_absorbed_by_an_opaque_piece_percent": 75, "daylight_through_a_10_nm_film_percent": 57, "absorption_of_a_small_sphere_in_water_um2_per_um3": {"400 to 700 nm": 9.2, "700 to 1350 nm": 0.67}, "mean_interband_ε2_from_800_to_2500_nm": 0.08}, "ground_state": {"method": "r²SCAN", "program": "dft", "energy_above_hull_meV_per_atom": 11, "magnetic_order": "ferromagnetic"}, "notes_on_the_results": {"notes": ["With the transitions between bands, the lowest plasmon lies at 0.85 eV, where the mean ε₁ rises through zero and ε₂, with the free electrons' part, is 0.82.", "Up to 8 eV, the mean ε₂ of the transitions between bands has local peaks of 7.0 at 2.2 eV, 10 at 3.0 eV and 8.1 at 5.6 eV. It is already over 1 at 0.3 eV, the lowest energy that is looked at, so no onset is given. But it falls under 1 higher up. Counting only energies below 5 eV, it stays there longest from 0.41 eV, and that stretch ends at 1.92 eV. It stays under 1 from the plasmon up to 1.92 eV, which is a clear window of 1.07 eV.", "Between 0.5 and 5 eV, a small sphere of it in water absorbs with its most prominent peak at 0.71 eV, where its cross-section for each volume is 51 μm² per μm³ and ε is −3.2 + 1.4i. The sphere's plasmon needs ε₁ near −3.5 and a small ε₂.", "The remaining notes are on the crystal's structure and ground state.", "The Ru ions lie on a symmetry axis and, by a rough count from the net moment, may have their d level partly filled. Uniform strains that split it led to no clearly lower state, but no run started from a Jahn–Teller distortion that alternates from ion to ion. So r²SCAN could have missed a gap that needs such a distortion, or an order of the orbitals or charges.", "The ground state leaves out spin–orbit coupling, which is strong on Ru, and can change or remove the moments, and with them the order and any gap."]}, "run_times": {"this_property": ["r²SCAN single point with independent-particle optics (10 atoms, 1,024 k-points, 106 bands, k·p interpolation between the k-points, spin-polarised): 96 s on 4 vCPUs (AMD EPYC)."]}}